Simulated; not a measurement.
{"material": "amorphous SiO₂/largely crystalline HfO₂ with an oxide layer of U, at 10.9×10¹⁴ cations/cm²", "family": "thinner and thicker dipole layers between amorphous silica and largely crystalline hafnia", "design": {"dopant": "U", "codopant": null, "share": 50, "cations": 12}, "added_cations_1e14_per_cm2": {"U": 10.88}, "method": "Learned potentials made this structure. NEP89 quenched the two films, and PET-MAD relaxed them, and then, with every mass set to 25 u, melted the middle of the stack at 5000 K, held it at 3200 K for 4.5 ps, cooled it to 1400 K in 9 ps and then to 100 K, and relaxed it. r²SCAN at 500 eV (PAW, Γ point, dipole correction) then relaxed it for up to 12 steps, towards 0.12 eV/Å. Atoms tagged 0 stayed where the potentials put them, and those tagged 2 moved as one body. The undoped stacks' and crystalline oxides' values were calculated beforehand in the DFT code, with the same PAW files. A threshold shift is the vacuum step of a blank, which is the same stack with a layer of HfO₂, less this stack's. The blank's layer has as many cations as this one. What HSE06 adds to the blank is taken from a blank with eight. No cell was tested for whether bonds still join the silica to the hafnia.", "check_against_measurements": "At this dose the method failed its check. With La, Al and Y, mean shifts from the blank were 0.37 V off, where predicting no shift gives 0.29, though the three came out in the measured order. From the stack with no layer, which wasn't the check's zero, they were 0.20 V off. The measured values were interpolated or scaled from other doses, and the other elements and quantities are unchecked at this one. No measured shift was compared for U.", "limits": "There is no silicon channel, gate metal or fixed charge, and the layer was put at the interface by hand. The potentials have no explicit long-range electrostatics. PET-MAD's energies favour large dipoles more than r²SCAN's do, so it probably exaggerates differences between layers. The slab's free faces can set its gap. The melt's height is fixed by an assumed volume for each oxide, which the added thickness mostly repeats.", "note": "This is one small glass. Its step scatters from glass to glass by 0.6 to 1.2 V, depending on the layer, so only the mean of many is a prediction. A state's shares are as the DFT code divides it among the atoms, and another division would give other shares.", "zero_of_the_shifts": "The blank only adds HfO₂ to HfO₂, which should shift nothing, yet its vacuum step lies 0.41 ± 0.05 V from that of the stack with no layer, for an unknown cause. So the zero of these shifts is unsure by about that much, and those from the blank were mostly more negative than the measured ones. This layer's mean shift is negative from the blank and positive from the stack with no layer, so the calculation doesn't show which way it moves a threshold.", "threshold_shift_of_all_cells_V": {"mean": -0.301, "standard_error": 0.068, "cells": 117, "mean_from_the_stack_with_no_layer": 0.096}, "r2SCAN": {"vacuum_step_hafnia_less_silica_eV": -1.445, "slab_gap_eV": 1.619, "highest_filled_state_shares": {"O": 0.94, "Si": 0.0, "Hf": 0.06, "U": 0.0}, "lowest_empty_state_shares": {"O": 0.09, "Si": 0.0, "Hf": 0.0, "U": 0.91}, "threshold_shift_V": 0.007, "largest_force_left_eV_per_angstrom": 0.467, "dopants": {"U": {"effective_coordination_number": 4.33, "oxygen_bond_angstrom": 1.992, "share_of_its_oxygens_on_Si": 0.16, "share_of_its_oxygens_on_Hf": 0.54}}, "Si_O_Si_bridges": 44, "oxygens_on_one_Si": 9, "O_O_bonds": 0}, "structure_from_the_learned_potentials": {"cell_angstrom": [10.5, 10.5, 33.0], "elements": "O Si Si O O Si Si O O Si O O O O O O Si Si O O O O O Si O O O O O Si O O Si Si Si O O O O O Si O Si O O Si O Si O O O O O O Si Si Si O Si O Si O O O O O Si Si Si O O O O O Hf O O O O O Hf O Hf O Hf O O O O Hf O O O O O Hf O Hf Hf O Hf O O Hf Hf O O O O Hf O O Hf O O Hf Hf O Hf Hf O Hf Hf O O O Hf O O O O Hf O Hf O O Hf Hf O O O O O O O O U O O O O O O O O O O O O O O U O O O O O O U O O O O U O U O O U O U U U O U O O U O U O O", "tags": "100010010110110111110011000011111010011100101100100110011100101100100111222212212121221211222221122221211212112212211212111111212112211222111111111111111111111111111111111111111111111111111111", "positions_angstrom": [[1.336, 3.421, 10.976], [0.858, 0.258, 6.75], [0.683, 7.931, 6.402], [0.767, 7.976, 8.033], [5.136, 9.972, 19.205], [5.648, 7.048, 6.657], [1.409, 3.101, 6.815], [1.816, 4.904, 15.59], [6.904, 7.275, 5.605], [4.274, 2.687, 13.441], [9.563, 9.92, 12.681], [8.52, 2.298, 8.278], [1.646, 0.133, 11.896], [3.135, 1.168, 20.091], [2.857, 6.079, 8.122], [4.482, 10.309, 11.223], [1.107, 6.683, 11.734], [5.775, 0.937, 11.383], [7.89, 8.104, 19.218], [2.424, 9.217, 9.944], [10.346, 3.455, 6.557], [1.143, 9.414, 5.868], [2.763, 3.198, 13.182], [0.4, 9.533, 11.888], [4.306, 6.373, 6.001], [8.108, 4.556, 7.056], [7.948, 8.412, 7.689], [8.141, 2.042, 5.805], [4.648, 6.879, 12.566], [7.65, 2.578, 9.684], [7.443, 7.034, 11.354], [2.168, 6.506, 10.531], [8.166, 0.37, 16.326], [8.178, 8.204, 6.069], [8.316, 0.298, 13.271], [1.36, 10.481, 8.273], [1.685, 6.778, 5.874], [2.98, 1.522, 10.092], [6.4, 9.184, 9.713], [10.141, 6.586, 11.091], [8.206, 0.493, 6.358], [6.148, 6.028, 7.805], [8.914, 3.277, 12.574], [6.993, 0.261, 7.453], [1.517, 5.494, 12.746], [2.87, 0.054, 10.782], [1.627, 2.932, 8.402], [8.802, 3.104, 6.881], [10.357, 9.344, 10.319], [5.395, 8.51, 7.386], [6.852, 3.969, 9.307], [8.601, 2.558, 11.004], [4.692, 6.638, 9.915], [9.749, 0.4, 6.872], [2.838, 5.842, 6.528], [2.384, 3.003, 9.82], [8.643, 6.034, 10.924], [8.48, 5.91, 9.298], [6.639, 9.308, 8.122], [1.596, 1.596, 6.182], [1.445, 3.884, 12.528], [2.412, 4.269, 6.242], [6.108, 8.774, 13.02], [6.435, 1.499, 10.006], [9.667, 7.594, 5.879], [8.064, 9.692, 5.364], [3.318, 5.828, 9.636], [0.899, 9.18, 9.124], [7.376, 5.182, 8.374], [8.56, 4.757, 11.874], [6.986, 0.357, 12.29], [3.485, 4.211, 9.834], [4.405, 6.468, 25.825], [4.075, 8.217, 27.636], [2.927, 9.968, 27.21], [6.884, 4.718, 27.59], [8.503, 4.706, 23.99], [9.328, 8.221, 27.633], [6.927, 9.971, 25.63], [0.478, 1.333, 23.98], [0.263, 1.218, 26.104], [0.624, 4.73, 23.804], [5.52, 4.717, 26.112], [2.918, 8.386, 23.393], [2.93, 2.967, 27.208], [1.632, 4.723, 27.586], [9.845, 6.072, 15.048], [6.933, 6.462, 25.628], [8.55, 6.805, 22.16], [9.77, 1.416, 21.829], [4.403, 2.968, 25.817], [4.401, 9.97, 25.826], [9.654, 6.471, 25.82], [1.63, 1.218, 27.576], [9.327, 4.723, 27.636], [9.953, 8.244, 22.039], [2.779, 3.045, 18.063], [8.183, 6.468, 27.213], [5.518, 1.22, 26.115], [9.325, 1.214, 27.632], [8.181, 2.969, 27.218], [8.956, 3.26, 21.94], [1.677, 2.972, 25.624], [9.619, 5.079, 22.405], [2.039, 6.461, 23.47], [6.933, 2.968, 25.632], [10.221, 8.208, 20.06], [9.653, 2.972, 25.828], [5.664, 8.51, 23.744], [7.382, 6.235, 20.414], [9.647, 9.968, 25.815], [6.886, 8.218, 27.582], [4.52, 8.286, 22.003], [1.677, 9.965, 25.623], [1.682, 6.467, 25.624], [9.308, 9.781, 18.879], [4.698, 4.684, 22.254], [4.072, 1.222, 27.636], [4.978, 4.187, 18.464], [2.929, 6.467, 27.211], [6.405, 5.429, 18.846], [7.335, 3.32, 23.425], [0.535, 6.249, 19.558], [6.681, 4.844, 21.723], [5.228, 10.206, 21.801], [9.289, 5.463, 20.175], [0.268, 4.722, 26.109], [4.959, 2.134, 12.091], [1.634, 8.22, 27.58], [0.081, 2.901, 16.592], [8.818, 0.36, 20.407], [8.181, 9.967, 27.212], [6.884, 1.222, 27.591], [1.674, 9.961, 23.578], [5.739, 1.23, 24.021], [4.074, 4.714, 27.631], [0.267, 8.222, 26.105], [5.516, 8.219, 26.112], [0.435, 8.154, 23.934], [4.36, 1.6, 14.632], [4.523, 3.856, 20.327], [5.668, 4.386, 23.982], [8.297, 1.323, 23.348], [5.767, 7.511, 20.653], [2.955, 8.819, 20.617], [3.03, 0.275, 17.37], [5.065, 1.295, 16.627], [9.62, 0.321, 17.023], [2.975, 0.94, 23.578], [4.0, 8.171, 17.736], [3.505, 5.525, 17.989], [6.577, 7.505, 16.817], [0.738, 6.536, 21.871], [1.512, 7.63, 15.717], [0.392, 10.102, 22.056], [3.056, 4.669, 23.726], [7.886, 4.705, 16.541], [0.016, 3.476, 13.158], [1.107, 8.158, 12.403], [8.072, 10.227, 14.799], [5.073, 3.347, 16.524], [4.849, 1.583, 20.728], [10.04, 2.565, 19.573], [3.916, 2.794, 22.368], [5.448, 2.094, 18.627], [1.121, 2.424, 21.724], [1.544, 4.586, 20.094], [7.502, 10.06, 17.636], [2.101, 2.788, 23.45], [8.254, 9.226, 22.722], [8.217, 3.927, 14.09], [4.836, 5.87, 15.65], [0.82, 10.496, 19.029], [6.018, 8.508, 18.281], [7.167, 1.688, 16.179], [1.153, 2.954, 18.883], [5.377, 9.982, 16.283], [8.775, 1.809, 13.359], [10.248, 4.501, 15.754], [0.46, 5.233, 17.806], [6.834, 10.288, 23.368], [5.43, 7.6, 14.642], [6.61, 4.462, 15.207], [3.793, 8.31, 14.887], [2.636, 9.605, 18.855], [5.306, 3.937, 13.795], [3.67, 6.397, 22.102], [5.577, 7.936, 11.262], [6.941, 6.503, 14.305], [2.55, 6.553, 16.682], [6.451, 2.079, 21.529], [1.609, 7.624, 18.42]]}, "structure_after_r2SCAN": {"cell_angstrom": [10.5, 10.5, 33.0], "elements": "O Si Si O O Si Si O O Si O O O O O O Si Si O O O O O Si O O O O O Si O O Si Si Si O O O O O Si O Si O O Si O Si O O O O O O Si Si Si O Si O Si O O O O O Si Si Si O O O O O Hf O O O O O Hf O Hf O Hf O O O O Hf O O O O O Hf O Hf Hf O Hf O O Hf Hf O O O O Hf O O Hf O O Hf Hf O Hf Hf O Hf Hf O O O Hf O O O O Hf O Hf O O Hf Hf O O O O O O O O U O O O O O O O O O O O O O O U O O O O O O U O O O O U O U O O U O U U U O U O O U O U O O", "tags": "100010010110110111110011000011111010011100101100100110011100101100100111222212212121221211222221122221211212112212211212111111212112211222111111111111111111111111111111111111111111111111111111", "positions_angstrom": [[1.116, 3.487, 10.888], [0.858, 0.258, 6.75], [0.683, 7.931, 6.402], [0.767, 7.976, 8.033], [4.306, 10.78, 18.82], [5.648, 7.048, 6.657], [1.409, 3.101, 6.815], [1.424, 5.55, 15.413], [6.904, 7.275, 5.605], [4.117, 2.732, 13.301], [9.435, 9.923, 12.695], [8.52, 2.298, 8.278], [1.537, 0.177, 11.909], [2.381, 1.852, 19.837], [2.857, 6.079, 8.122], [4.396, 10.356, 11.224], [0.987, 6.755, 11.703], [5.698, 0.968, 11.319], [7.079, 8.742, 19.072], [2.395, 9.252, 9.978], [10.346, 3.455, 6.557], [1.143, 9.414, 5.868], [2.631, 3.266, 12.988], [0.294, 9.575, 11.896], [4.306, 6.373, 6.001], [8.108, 4.556, 7.056], [7.948, 8.412, 7.689], [8.141, 2.042, 5.805], [4.466, 6.834, 12.561], [7.618, 2.567, 9.65], [7.293, 7.07, 11.34], [2.019, 6.598, 10.468], [7.59, 0.749, 16.144], [8.178, 8.204, 6.069], [8.171, 0.336, 13.214], [1.36, 10.481, 8.273], [1.685, 6.778, 5.874], [2.888, 1.596, 10.183], [6.34, 9.199, 9.713], [9.993, 6.668, 11.151], [8.206, 0.493, 6.358], [6.148, 6.028, 7.805], [8.803, 3.3, 12.505], [6.993, 0.261, 7.453], [1.414, 5.546, 12.672], [2.776, 0.107, 10.814], [1.627, 2.932, 8.402], [8.802, 3.104, 6.881], [10.327, 9.368, 10.305], [5.395, 8.51, 7.386], [6.852, 3.969, 9.307], [8.562, 2.564, 10.966], [4.596, 6.7, 9.953], [9.749, 0.4, 6.872], [2.838, 5.842, 6.528], [2.28, 3.058, 9.849], [8.52, 6.079, 10.932], [8.434, 5.95, 9.307], [6.639, 9.308, 8.122], [1.596, 1.596, 6.182], [1.286, 3.953, 12.429], [2.412, 4.269, 6.242], [5.867, 8.717, 13.078], [6.383, 1.509, 9.951], [9.667, 7.594, 5.879], [8.064, 9.692, 5.364], [3.215, 5.882, 9.661], [0.899, 9.18, 9.124], [7.376, 5.182, 8.374], [8.398, 4.774, 11.831], [6.878, 0.305, 12.201], [3.365, 4.279, 9.944], [3.532, 7.091, 25.607], [3.202, 8.84, 27.418], [2.053, 10.591, 26.992], [6.01, 5.341, 27.371], [7.704, 5.344, 23.763], [8.455, 8.844, 27.415], [6.053, 10.594, 25.412], [-0.364, 1.931, 23.738], [-0.611, 1.841, 25.885], [-0.171, 5.357, 23.588], [4.646, 5.34, 25.893], [2.15, 9.008, 23.252], [2.056, 3.59, 26.989], [0.758, 5.346, 27.368], [9.451, 6.329, 14.591], [6.059, 7.085, 25.41], [7.779, 7.426, 21.984], [8.994, 2.026, 21.798], [3.529, 3.591, 25.599], [3.528, 10.594, 25.607], [8.78, 7.094, 25.602], [0.757, 1.841, 27.358], [8.454, 5.346, 27.418], [9.162, 8.872, 21.838], [2.228, 3.724, 18.017], [7.309, 7.091, 26.995], [4.644, 1.843, 25.896], [8.452, 1.837, 27.413], [7.307, 3.592, 27.0], [8.17, 3.86, 21.732], [0.804, 3.595, 25.405], [8.845, 5.668, 22.195], [1.234, 7.111, 23.267], [6.059, 3.592, 25.414], [9.403, 8.828, 19.845], [8.78, 3.595, 25.61], [4.87, 9.166, 23.522], [6.61, 6.829, 20.29], [8.774, 10.591, 25.597], [6.013, 8.841, 27.364], [3.722, 8.943, 21.82], [0.804, 10.588, 25.405], [0.808, 7.09, 25.405], [8.599, 10.448, 18.774], [3.886, 5.313, 21.972], [3.198, 1.846, 27.418], [4.305, 4.838, 18.065], [2.056, 7.09, 26.993], [5.578, 6.248, 18.673], [6.505, 3.97, 23.232], [-0.25, 6.86, 19.322], [5.896, 5.48, 21.542], [4.528, 10.856, 21.54], [8.493, 6.093, 19.953], [-0.605, 5.345, 25.891], [4.943, 2.208, 12.02], [0.76, 8.843, 27.362], [-0.107, 3.402, 16.523], [8.079, 1.016, 20.29], [7.307, 10.59, 26.994], [6.01, 1.845, 27.373], [0.902, 10.577, 23.376], [4.88, 1.835, 23.802], [3.2, 5.337, 27.412], [-0.607, 8.845, 25.887], [4.642, 8.842, 25.893], [-0.354, 8.786, 23.713], [4.017, 1.594, 14.426], [3.859, 4.54, 20.02], [4.802, 4.983, 23.732], [7.473, 1.987, 23.254], [5.004, 8.209, 20.461], [2.203, 9.619, 20.565], [2.266, 0.828, 17.13], [4.382, 1.536, 16.521], [8.975, 0.88, 16.94], [2.175, 1.612, 23.482], [3.37, 8.71, 17.748], [2.82, 6.179, 17.696], [5.919, 8.069, 16.518], [-0.038, 7.172, 21.652], [0.784, 8.468, 15.656], [-0.344, 10.7, 21.84], [2.255, 5.297, 23.483], [7.752, 4.735, 16.49], [-0.124, 3.576, 13.122], [1.026, 8.209, 12.411], [7.712, 10.421, 14.735], [4.178, 3.398, 16.316], [4.183, 2.278, 20.397], [9.394, 3.22, 19.231], [3.04, 3.428, 22.014], [5.019, 2.836, 18.522], [0.299, 3.091, 21.552], [0.753, 5.234, 19.859], [6.788, 10.561, 17.436], [1.342, 3.442, 23.258], [7.515, 9.919, 22.55], [8.066, 3.939, 14.04], [5.081, 5.586, 16.057], [0.132, 11.142, 18.913], [5.293, 8.95, 18.189], [6.596, 2.048, 15.84], [0.589, 3.457, 18.758], [4.629, 10.277, 16.167], [8.666, 1.835, 13.284], [9.952, 4.881, 15.474], [-0.17, 6.074, 17.455], [6.031, 10.935, 23.166], [5.134, 7.331, 14.649], [6.466, 4.264, 15.211], [3.44, 7.949, 15.014], [1.949, 10.276, 18.735], [5.094, 3.971, 13.773], [2.892, 7.048, 21.898], [5.451, 7.996, 11.292], [6.675, 6.36, 14.255], [1.74, 7.269, 16.566], [5.691, 2.776, 21.406], [0.957, 8.314, 18.402]]}, "run_times": ["melt and quench of 2 cells with the learned potential PET-MAD, 64 runs (192 atoms): 3,184 to 7,906 s each on 4 vCPUs (AMD EPYC, Intel Xeon).", "r²SCAN relaxation, 128 runs (192 atoms): 1,016 to 10,690 s each on 16 vCPUs (AMD EPYC, Intel Xeon).", "HSE06 single point, 4 runs (192 atoms): 844 to 1,442 s each on 16 vCPUs (AMD EPYC)."]}